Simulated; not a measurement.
{"material": "amorphous SiO₂/largely crystalline HfO₂ with an oxide layer of 75% Li and 25% Eu", "family": "dipole layers between amorphous silica and largely crystalline hafnia", "design": {"dopant": "Li", "codopant": "Eu", "share": 25}, "added_cations_1e14_per_cm2": {"Eu": 1.81, "Li": 5.44}, "method": "Learned potentials made this structure. NEP89 quenched the two films, and PET-MAD relaxed them, and then, with every mass set to 25 u, melted the middle of the stack at 5000 K, held it at 3200 K for 4.5 ps, cooled it to 1400 K in 9 ps and then to 100 K, and relaxed it. r²SCAN in VASP at 420 eV (PAW, Γ point, dipole correction) then relaxed it for up to 12 steps, towards 0.12 eV/Å. Atoms tagged 0 stayed where the potentials put them, and those tagged 2 moved as one body. A threshold shift is the vacuum step of a blank, which is the same stack with a layer of HfO₂, less this stack's. The learned potential is poor for open 4f shells, so it melted Y in place of Eu, and only the DFT relaxation tells the two apart. There Eu is trivalent, with its 4f electrons held in the core, so their levels are left out of the gap. Our DFT code has no PAW file of Eu, Gd or Yb with 4f in the core, so VASP calculated these cells. The undoped ones are our DFT code's.", "check_against_measurements": "This method missed its check: for six elements, differences between mean shifts were 0.32 V off, where 0.25 was allowed and predicting no change gives 0.44. That supports a large change's direction, and not its size. The other quantities are unchecked. No measured shift was compared for Eu. No measured shift was compared for Li.", "limits": "There is no silicon channel, gate metal or fixed charge, and the layer was put at the interface by hand. The potentials have no explicit long-range electrostatics. PET-MAD's energies favour large dipoles more than r²SCAN's do, so it probably exaggerates differences between layers. The slab's free faces can set its gap. The melt's height is fixed by an assumed volume for each oxide, which the added thickness mostly repeats.", "note": "This is one small glass. Its step scatters from glass to glass by 0.6 to 1.2 V, depending on the layer, so only the mean of many is a prediction. A state's shares are of its weight inside VASP's PAW spheres, and another division would give other shares.", "zero_of_the_shifts": "The blank only adds HfO₂ to HfO₂, which should shift nothing, yet its vacuum step lies 0.26 ± 0.05 V from that of the stack with no layer, for an unknown cause. So the zero of these shifts is unsure by about that much, and those from the blank were mostly more negative than the measured ones.", "threshold_shift_of_all_cells_V": {"mean": -0.708, "standard_error": 0.075, "cells": 128, "mean_from_the_stack_with_no_layer": -0.443}, "r2SCAN": {"vacuum_step_hafnia_less_silica_eV": 0.121, "slab_gap_eV": 4.073, "highest_filled_state_shares": {"O": 0.95, "Si": 0.0, "Hf": 0.05, "Eu": 0.0, "Li": 0.0}, "lowest_empty_state_shares": {"O": 0.49, "Si": 0.26, "Hf": 0.05, "Eu": 0.17, "Li": 0.03}, "threshold_shift_V": -1.765, "largest_force_left_eV_per_angstrom": 0.071, "dopants": {"Eu": {"effective_coordination_number": 4.47, "oxygen_bond_angstrom": 2.239, "share_of_its_oxygens_on_Si": 0.56, "share_of_its_oxygens_on_Hf": 0.56}, "Li": {"effective_coordination_number": 2.95, "oxygen_bond_angstrom": 2.007, "share_of_its_oxygens_on_Si": 0.65, "share_of_its_oxygens_on_Hf": 0.71}}, "Si_O_Si_bridges": 40, "oxygens_on_one_Si": 16, "O_O_bonds": 0}, "structure_from_the_learned_potentials": {"cell_angstrom": [10.5, 10.5, 28.0], "elements": "O O O O O O Si Si Si O O O Si O Si Si Si Si O O O O O Si O O O Si O O Si O O O Si O O O Si O O Si O O O O O Si Si O Si O O O O O Si O O Si O Si O Si Si Si O O Si O O O O Hf Hf O Hf Hf O O Hf O O O Hf O O O O O O O Hf O Hf O O O O O Hf Hf O O O Hf Hf Hf O Hf O Hf O O O Hf O Hf O O O O O Hf O O O O O Hf O O Hf O Hf O O O Hf O O Hf Hf O Eu Li O O Li O O O O Li Eu Li Li Li", "tags": "11001100000011010001100001110101101101101100000100001011100001010101011112222112122221212122212121222122211211112112121221211112221211111111221211111111111111", "positions_angstrom": [[9.606, 4.98, 14.594], [3.29, 5.54, 10.856], [2.245, 6.961, 5.962], [9.739, 0.756, 5.176], [0.323, 1.452, 10.768], [7.568, 10.46, 9.808], [4.377, 3.445, 6.744], [8.325, 4.834, 6.524], [2.793, 5.748, 6.891], [3.972, 4.904, 6.112], [1.731, 2.239, 8.814], [9.006, 8.667, 5.504], [5.079, 8.838, 13.552], [3.827, 9.124, 12.535], [6.05, 4.673, 8.752], [7.86, 8.169, 12.957], [5.438, 9.182, 6.58], [8.047, 7.608, 6.301], [8.058, 1.578, 6.947], [2.393, 3.098, 11.275], [3.85, 8.028, 10.207], [2.16, 9.079, 7.713], [0.265, 2.458, 6.752], [9.608, 6.411, 8.535], [4.755, 3.789, 8.304], [6.74, 3.62, 9.768], [1.065, 7.688, 17.042], [1.011, 10.45, 10.928], [3.973, 8.956, 5.905], [0.136, 5.628, 12.207], [6.451, 1.424, 6.824], [8.801, 3.834, 11.67], [2.87, 4.544, 13.524], [10.213, 9.863, 7.383], [9.775, 6.14, 13.49], [0.29, 4.04, 10.035], [1.187, 9.284, 5.305], [5.524, 6.033, 9.454], [3.285, 4.308, 11.98], [9.506, 5.06, 7.637], [9.253, 6.09, 10.063], [1.674, 9.087, 16.438], [5.422, 9.258, 8.223], [1.712, 4.614, 7.362], [3.032, 2.526, 6.63], [6.487, 8.022, 6.174], [5.645, 2.652, 6.112], [3.972, 6.503, 9.717], [9.346, 2.083, 6.086], [3.34, 6.514, 8.203], [2.411, 8.58, 6.177], [6.914, 4.845, 7.371], [8.146, 8.758, 14.454], [8.411, 7.38, 7.91], [0.287, 9.465, 9.827], [0.863, 10.018, 12.419], [1.206, 2.746, 10.262], [0.404, 7.352, 8.306], [8.251, 6.157, 5.587], [1.647, 2.975, 7.385], [6.047, 0.08, 6.021], [3.831, 9.453, 10.955], [5.942, 1.275, 8.357], [9.801, 4.88, 11.037], [10.173, 9.781, 5.762], [6.08, 10.375, 9.235], [8.738, 3.546, 5.602], [5.061, 10.425, 10.501], [0.667, 8.96, 8.327], [4.779, 3.644, 11.919], [2.571, 10.39, 10.53], [8.964, 9.016, 12.134], [6.951, 2.446, 15.367], [2.023, 4.512, 21.292], [9.02, 4.506, 21.298], [0.271, 0.371, 21.0], [0.276, 7.096, 22.393], [7.301, 9.04, 18.365], [7.284, 10.256, 16.936], [7.274, 5.622, 21.013], [0.259, 1.355, 16.328], [7.274, 0.372, 21.007], [5.525, 5.952, 22.824], [0.255, 3.093, 20.809], [3.772, 1.843, 22.393], [8.829, 7.381, 18.464], [2.021, 0.703, 22.81], [1.753, 1.99, 15.279], [5.52, 3.14, 22.778], [1.957, 9.326, 19.239], [2.031, 8.396, 22.756], [3.79, 8.345, 20.805], [0.267, 1.844, 22.392], [3.545, 6.804, 18.275], [3.781, 7.098, 22.392], [1.339, 4.585, 16.63], [9.027, 8.393, 22.77], [0.052, 7.351, 14.207], [2.027, 5.956, 22.816], [2.014, 3.143, 22.759], [5.526, 9.758, 21.288], [0.061, 8.564, 18.701], [9.023, 0.698, 22.818], [3.776, 0.372, 20.998], [5.531, 8.394, 22.768], [7.496, 5.832, 18.715], [10.249, 9.362, 13.881], [5.526, 4.507, 21.301], [9.545, 2.956, 16.708], [3.838, 4.868, 18.301], [2.062, 4.436, 19.207], [5.799, 3.141, 13.605], [5.518, 0.698, 22.816], [9.068, 4.629, 19.084], [6.545, 4.862, 14.427], [7.27, 1.844, 22.4], [5.498, 9.558, 19.138], [9.022, 9.757, 21.291], [1.515, 9.519, 14.912], [9.029, 5.95, 22.822], [3.78, 3.094, 20.812], [0.482, 10.017, 17.193], [3.778, 5.62, 21.008], [2.814, 3.674, 15.468], [9.583, 0.558, 14.821], [4.269, 5.223, 16.237], [6.94, 1.789, 12.718], [9.014, 3.141, 22.776], [7.268, 3.091, 20.815], [2.024, 9.762, 21.285], [5.264, 10.189, 14.384], [0.272, 5.619, 21.007], [3.749, 8.642, 18.648], [8.288, 6.598, 12.947], [5.808, 6.273, 15.765], [5.669, 4.864, 19.12], [9.062, 9.798, 19.165], [6.357, 7.334, 17.534], [0.362, 3.84, 18.28], [7.393, 5.132, 16.85], [0.27, 8.343, 20.807], [7.278, 7.098, 22.4], [8.232, 3.943, 15.573], [7.28, 8.342, 20.81], [7.888, 2.119, 10.846], [5.212, 2.319, 16.466], [4.988, 7.563, 14.546], [4.35, 2.462, 14.725], [3.406, 0.553, 14.715], [0.991, 2.025, 18.135], [6.33, 8.457, 12.528], [3.68, 3.057, 17.345], [3.195, 9.422, 16.863], [8.809, 9.192, 10.312], [7.308, 0.305, 14.903], [0.686, 6.252, 15.866], [2.768, 2.189, 18.845], [4.877, 2.746, 10.075]]}, "structure_after_r2SCAN": {"cell_angstrom": [10.5, 10.5, 28.0], "elements": "O O O O O O Si Si Si O O O Si O Si Si Si Si O O O O O Si O O O Si O O Si O O O Si O O O Si O O Si O O O O O Si Si O Si O O O O O Si O O Si O Si O Si Si Si O O Si O O O O Hf Hf O Hf Hf O O Hf O O O Hf O O O O O O O Hf O Hf O O O O O Hf Hf O O O Hf Hf Hf O Hf O Hf O O O Hf O Hf O O O O O Hf O O O O O Hf O O Hf O Hf O O O Hf O O Hf Hf O Eu Li O O Li O O O O Li Eu Li Li Li", "tags": "11001100000011010001100001110101101101101100000100001011100001010101011112222112122221212122212121222122211211112112121221211112221211111111221211111111111111", "positions_angstrom": [[9.64, 5.092, 14.514], [3.27, 5.589, 10.844], [2.245, 6.961, 5.962], [9.739, 0.756, 5.176], [0.393, 1.464, 10.799], [7.607, 10.417, 9.74], [4.377, 3.445, 6.744], [8.325, 4.834, 6.524], [2.793, 5.748, 6.891], [3.972, 4.904, 6.112], [1.731, 2.239, 8.814], [9.006, 8.667, 5.504], [5.123, 9.013, 13.585], [3.892, 9.174, 12.527], [6.05, 4.673, 8.752], [7.967, 8.366, 13.014], [5.438, 9.182, 6.58], [8.047, 7.608, 6.301], [8.058, 1.578, 6.947], [2.482, 3.13, 11.266], [3.891, 8.058, 10.196], [2.16, 9.079, 7.713], [0.265, 2.458, 6.752], [9.608, 6.411, 8.535], [4.755, 3.789, 8.304], [6.756, 3.635, 9.772], [1.214, 7.995, 17.12], [1.067, 10.453, 10.93], [3.973, 8.956, 5.905], [0.215, 5.732, 12.179], [6.451, 1.424, 6.824], [8.856, 3.903, 11.709], [2.854, 4.651, 13.53], [10.213, 9.863, 7.383], [9.876, 6.286, 13.466], [0.347, 4.056, 10.074], [1.187, 9.284, 5.305], [5.525, 6.038, 9.44], [3.301, 4.392, 12.003], [9.506, 5.06, 7.637], [9.28, 6.095, 10.061], [1.801, 9.373, 16.451], [5.422, 9.258, 8.223], [1.712, 4.614, 7.362], [3.032, 2.526, 6.63], [6.487, 8.022, 6.174], [5.645, 2.652, 6.112], [3.981, 6.531, 9.712], [9.346, 2.083, 6.086], [3.34, 6.514, 8.203], [2.411, 8.58, 6.177], [6.914, 4.845, 7.371], [8.306, 8.879, 14.529], [8.411, 7.38, 7.91], [0.316, 9.483, 9.826], [0.966, 10.0, 12.414], [1.268, 2.76, 10.283], [0.404, 7.352, 8.306], [8.251, 6.157, 5.587], [1.647, 2.975, 7.385], [6.047, 0.08, 6.021], [3.876, 9.481, 10.951], [5.942, 1.275, 8.357], [9.866, 4.928, 11.061], [10.173, 9.781, 5.762], [6.103, 10.373, 9.222], [8.738, 3.546, 5.602], [5.116, 10.442, 10.507], [0.667, 8.96, 8.327], [4.823, 3.804, 11.972], [2.616, 10.402, 10.49], [9.0, 9.307, 12.195], [7.083, 2.702, 15.34], [2.118, 4.982, 21.242], [9.115, 4.976, 21.248], [0.366, 0.841, 20.951], [0.372, 7.566, 22.344], [7.4, 9.403, 18.371], [7.384, 10.587, 16.914], [7.369, 6.092, 20.964], [0.312, 1.665, 16.371], [7.369, 0.842, 20.958], [5.621, 6.422, 22.775], [0.351, 3.563, 20.76], [3.868, 2.313, 22.344], [8.922, 7.775, 18.48], [2.116, 1.173, 22.761], [1.87, 2.192, 15.374], [5.615, 3.61, 22.728], [2.064, 9.73, 19.204], [2.126, 8.866, 22.707], [3.885, 8.815, 20.755], [0.362, 2.314, 22.343], [3.741, 7.172, 18.225], [3.876, 7.568, 22.343], [1.429, 4.828, 16.63], [9.122, 8.863, 22.721], [0.167, 7.471, 14.209], [2.122, 6.426, 22.767], [2.11, 3.613, 22.71], [5.622, 10.228, 21.239], [0.148, 8.946, 18.696], [9.118, 1.168, 22.768], [3.871, 0.842, 20.949], [5.626, 8.864, 22.718], [7.593, 6.215, 18.693], [10.38, 9.512, 13.947], [5.621, 4.977, 21.251], [9.604, 3.258, 16.774], [3.909, 5.213, 18.315], [2.105, 4.901, 19.174], [5.885, 3.388, 13.658], [5.613, 1.168, 22.766], [9.18, 5.04, 19.06], [6.592, 5.125, 14.471], [7.365, 2.314, 22.35], [5.586, 9.966, 19.094], [9.117, 10.227, 21.241], [1.658, 9.611, 14.887], [9.124, 6.42, 22.772], [3.876, 3.564, 20.762], [0.579, 10.313, 17.133], [3.873, 6.09, 20.959], [2.898, 3.895, 15.535], [9.753, 0.748, 14.818], [4.324, 5.491, 16.254], [6.927, 1.96, 12.738], [9.109, 3.611, 22.726], [7.364, 3.561, 20.765], [2.12, 10.232, 21.235], [5.284, 10.384, 14.384], [0.368, 6.089, 20.958], [3.855, 9.015, 18.636], [8.421, 6.809, 12.883], [5.881, 6.528, 15.832], [5.754, 5.271, 19.097], [9.165, 10.208, 19.121], [6.481, 7.681, 17.537], [0.443, 4.126, 18.339], [7.484, 5.452, 16.862], [0.366, 8.813, 20.758], [7.374, 7.568, 22.35], [8.298, 4.214, 15.619], [7.375, 8.812, 20.76], [7.966, 2.126, 10.874], [5.354, 2.601, 16.554], [5.036, 7.761, 14.599], [4.475, 2.728, 14.805], [3.564, 0.76, 14.933], [1.084, 2.318, 18.159], [6.429, 8.655, 12.622], [3.79, 3.359, 17.403], [3.303, 9.819, 16.852], [8.848, 9.223, 10.351], [7.41, 0.522, 14.82], [0.927, 6.565, 15.889], [2.922, 2.394, 18.836], [4.898, 2.829, 10.225]]}, "run_times": ["melt and quench of 2 cells with the learned potential PET-MAD, 64 runs (158 atoms): 2,385 to 8,023 s each on 4 vCPUs (AMD EPYC, Intel Xeon).", "r²SCAN relaxation in VASP, 128 runs (158 atoms): 841 to 3,343 s each on 16 vCPUs (AMD EPYC, Intel Xeon).", "HSE06 single point in VASP, 4 runs (158 atoms): 1,158 to 1,667 s each on 16 vCPUs (AMD EPYC, Intel Xeon)."]}